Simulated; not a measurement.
{"formula": "Y4Ni3Al", "space_group": "Pmm2", "property": "surface energy and work function", "of": {"face": "(0 1 1)", "terminations": ["Y, with Y at 0.78 Å and Ni at 1.09 Å beneath it as cut", "Ni, with Al at 0.50 Å beneath it as cut"]}, "method": {"name": "r²SCAN on a slab", "program": "dft", "known_error": "In our r²SCAN tests, work functions were 0.2 eV too low on average and up to 0.7 (37 faces of 16 crystals), and five elements' mean surface energies within 21% of measurement; compounds' are untested."}, "notes": ["The slab has no spin, so any moment that Ni would take up at the face is left out.", "The surface stress is rough: in our test on one face of a metal, it went from 0.8 to 1.9 N/m with the mesh and the thickness.", "The cut breaks 16.4 Y–Ni (2.95 to 3.02 Å), 11.7 Y–Y (3.48 to 3.70 Å), 9.4 Y–Al (2.98 to 3.00 Å), 2.3 Ni–Al (2.55 Å) and 2.3 Ni–Ni (2.55 Å) bonds per nm², for the two new faces together.", "The slab's two sides differ, so its energy and stress are their means, and any pair of numbers is in the order of the terminations.", "The slab is bare and stoichiometric. A learned potential (PET-OMat) chose its cut and starting positions, from which r²SCAN relaxed it, with its middle held. A reconstruction may have been missed, and no other thickness was tried."], "structure": {"cell": {"a": 3.795, "b": 4.3, "c": 10.414}, "sites": [["Y", "1a", 0, 0, 0], ["Y", "1b", 0, 0.5, 0.3045], ["Y", "1c", 0.5, 0, 0.5129], ["Y", "1d", 0.5, 0.5, 0.7757], ["Ni", "1a", 0, 0, 0.7096], ["Ni", "1b", 0, 0.5, 0.5788], ["Ni", "1c", 0.5, 0, 0.2162], ["Al", "1d", 0.5, 0.5, 0.0845]], "relaxed_in": "r²SCAN", "starting_structure": "a calculated one from the Alexandria database", "slab": {"atoms": 24, "thickness_A": 11.9, "surface_cell": {"a": 3.8, "b": 11.27, "gamma": 90.0}}}, "values": {"mean_surface_energy_J_per_m2": 1.45, "work_function_eV": [3.0, 3.68], "mean_tensile_surface_stress_averaged_over_directions_N_per_m": 1.0, "outer_atoms_move_out_from_slab_middle_A": [{"Y": -0.2}, {"Ni": -0.26}]}, "ground_state": {"method": "r²SCAN", "program": "dft", "energy_above_hull_meV_per_atom": 58, "magnetic_order": "none"}, "notes_on_the_results": {"notes": ["Another cut of this face gives 1.47 J/m², as the mean of its two sides."]}, "run_times": {"this_property": ["The learned potential PET-OMat, first guess at the structure, which DFT may not use (8 atoms): 10 s on 4 vCPUs (Intel Xeon).", "The learned potential PET-OMat, screening and relaxations of candidate slabs, 3 runs (at most 112 atoms): from 32 s (1 face) to 3.7 min (12 faces) on 16 vCPUs (AMD EPYC), summing to 5.0 min.", "r²SCAN relaxation in a fixed cell, 5 runs (cell with vacuum): from 28 s (16 atoms, 90 k-points, 5 steps) to 2.3 min (24 atoms, 40 k-points, 6 steps) on 16 vCPUs, summing to 5.1 min.", "r²SCAN single point, 8 runs: from 17 s (8 atoms, 1,365 k-points) to 55 s (8 atoms, 1,275 k-points) on 16 vCPUs, summing to 4.8 min.", "Together these used 4.0 vCPU-hours.", "These runs were for 5 cuts of its faces together."]}}